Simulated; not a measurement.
{"formula": "Hf2Ni3Cu4", "space_group": "C2/m", "property": "plasma frequency and Fermi velocity", "method": {"name": "r²SCAN", "program": "The DFT code and BoltzTraP2 26.3.1", "known_error": "In our tests on 28 metals, its plasma frequencies missed the measured ones by 13% in the median and were mostly too high, most of all in the magnets Fe and FeSn, at 1.7 and 2.6 times the measured."}, "notes": ["BoltzTraP2 interpolated the bands from 3598 irreducible k-points. The sums over the Fermi surface are at 300 K, without spin–orbit coupling. The plasma frequency is Drude's, unscreened. All electrons are taken to have one mean free path λ, which isn't calculated. Correlations that make electrons heavier are left out."], "structure": {"cell": {"a": 4.737, "b": 8.165, "c": 6.287, "beta": 105.66}, "sites": [["Hf", "4i", 0.4076, 0, 0.7498], ["Ni", "2a", 0, 0, 0], ["Ni", "4e", 0.25, 0.25, 0], ["Cu", "8j", 0.1264, 0.1626, 0.3462]], "relaxed_in": "r²SCAN", "starting_structure": "a calculated one, made by putting other elements into a structure from the Materials Project or the Crystallography Open Database and relaxing it with the learned potential PET-OMat"}, "values": {"plasma_frequency_eV": 2.96, "rms_fermi_velocity_1e5_m_per_s": 3.56, "resistivity_times_mean_free_path_1e-16_ohm_m2": 21.2, "lowest_plasma_frequency_eV": 2.67, "highest_plasma_frequency_eV": 3.4, "resistivity_times_mean_free_path_along_best_axis_1e-16_ohm_m2": 16.4, "resistivity_times_mean_free_path_along_worst_axis_1e-16_ohm_m2": 25.2}, "ground_state": {"method": "r²SCAN", "program": "dft", "energy_above_hull_meV_per_atom": 0, "magnetic_order": "none"}, "notes_on_the_results": {"notes": ["The plasma frequency is 3.40 eV at 14° from [101], 2.77 along b and 2.67 at 2° from [10−1], with a root mean square of 2.96. On their own k-mesh, these sums have 0.35 states per eV and atom at the Fermi level.", "The resistivity times λ is 16.4 × 10⁻¹⁶ Ω m² at 11° from [101], 24.7 along b and 25.2 at 6° from [10−1], with a harmonic mean of 21.2."]}, "run_times": {"this_property": ["r²SCAN single point with band energies, 11 runs (9 atoms, 420 k-points): from 14 s (bands at 196 k-points) to 32 s (bands at 899 k-points) on 16 vCPUs (AMD EPYC), summing to 4.1 min.", "BoltzTraP2, band interpolation and Boltzmann transport, 3 runs (9 atoms, 6 bands): from 3 s (196 irreducible k-points) to 7 s (1,340 irreducible k-points) on 4 vCPUs (Intel Xeon), summing to 13 s.", "BoltzTraP2, band interpolation and Boltzmann transport (9 atoms, 6 bands, 3,598 irreducible k-points): 2.1 min on 32 vCPUs (AMD EPYC).", "Together these used 2.2 vCPU-hours."]}}